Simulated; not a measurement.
{"formula": "NaLi2TcO4", "space_group": "I-42m", "property": "electric field gradients and quadrupole couplings", "method": {"name": "r²SCAN", "program": "dft", "known_error": "In our tests on 74 crystals, none a known magnet or with a U, 83 quadrupole couplings lay typically 10% from the measured ones, but small ones can be far off, and in four salts with nearly degenerate d orbitals Fe's Mössbauer splittings were mostly 1.6 to 3 times too large."}, "notes": ["The gradients are for atoms at rest. Vzz is the tensor's principal value of largest size. A coupling is the size of eQVzz/h, for the isotope's tabulated quadrupole moment Q (Stone, IAEA, INDC(NDS)-0833, 2021).", "The gradients are those of the magnetic state, whose order, uneven filling of the orbitals or slight distortion can give a site a gradient or an asymmetry that the structure's symmetry forbids. Where it makes a site's atoms differ, the largest is given. An NQR line leaves out the hyperfine field of that order, which would split it.", "The remaining notes are on the crystal's structure and ground state.", "r²SCAN can choose the wrong magnetic order, or give one to a crystal that really has none."], "caution": "The crystal's structure or ground state is in some doubt; see the notes after the results.", "structure": {"cell": {"a": 5.149, "c": 7.032}, "sites": [["Na", "2a", 0, 0, 0], ["Li", "4d", 0, 0.5, 0.25], ["Tc", "2b", 0, 0, 0.5], ["O", "8i", 0.2099, 0.2099, 0.3561]], "relaxed_in": "r²SCAN", "starting_structure": "a calculated one from the Alexandria database"}, "values": {"sites": {"Na": {"Vzz_1e21_V_per_m2": 0.94, "asymmetry": 0.0, "Vzz_axis": "along c", "isotope": "23Na", "quadrupole_coupling_size_MHz": 2.37, "highest_NQR_line_MHz": 1.18}, "Li": {"Vzz_1e21_V_per_m2": 0.24, "asymmetry": 0.01, "isotope": "7Li", "quadrupole_coupling_size_MHz": 0.229, "highest_NQR_line_MHz": 0.114}, "Tc": {"Vzz_1e21_V_per_m2": 3.32, "asymmetry": 0.05, "isotope": "99Tc", "quadrupole_coupling_size_MHz": 10.3, "highest_NQR_line_MHz": 1.72}, "O": {"Vzz_1e21_V_per_m2": 6.67, "asymmetry": 0.08, "isotope": "17O", "quadrupole_coupling_size_MHz": 4.13, "highest_NQR_line_MHz": 1.24}}}, "ground_state": {"method": "r²SCAN", "program": "dft", "energy_above_hull_meV_per_atom": 69, "magnetic_order": "antiferromagnetic"}, "notes_on_the_results": {"notes": ["The remaining notes are on the crystal's structure and ground state.", "Without a U, the gap in r²SCAN of a compound with moments on an open d shell can be several times too narrow."]}, "run_times": {"this_property": ["r²SCAN single point with electric field gradients (16 atoms, 216 k-points, spin-polarised): 11 s on 16 vCPUs (Intel Xeon)."]}}